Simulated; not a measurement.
{"formula": "AgAlF5", "space_group": "Immm", "property": "relaxed structure and formation energy", "method": {"name": "r²SCAN", "program": "dft", "known_error": "On oxides and halides in our tests, it missed measured formation enthalpies by 0.07 eV per atom and volumes by 1% on average. Its competing phases and elements may have used any of our builds. Put on one zero, their energies agreed within 0.13 meV per atom in nine of ten, but about one magnetic run in fifty ended in another state."}, "notes": ["A learned potential took the relaxation's first steps, and DFT finished it. No distortion of lower symmetry was looked for, except any that an order of spins or orbitals brings, so the crystal may be unstable against one.", "The hull is built from a list of measured and predicted phases of these elements, in the same method. Most of those were relaxed by a learned potential and then loosely by DFT, which in a few left the potential's cell as it was.", "In our tests the cohesive energies of 22 transition metals missed by 0.4 eV per atom on average, and a compound carries its elements' errors in proportion.", "A label such as F1 counts that element's sites, in the structure's order.", "The formation energy is relative to fcc Ag, fcc Al and F₂ molecules.", "Our list of phases has no other structure of this formula, so none was compared.", "Its gap is called direct or indirect in the zone of the magnetic cell, which is twice as large as the crystal's primitive cell and folds its bands.", "r²SCAN can choose the wrong magnetic order, or give one to a crystal that really has none."], "caution": "Some of these results are doubtful; see the notes after them.", "structure": {"cell": {"a": 3.649, "b": 6.439, "c": 7.669}, "sites": [["Ag", "2a", 0, 0, 0], ["Al", "2c", 0.5, 0.5, 0], ["F", "2d", 0.5, 0, 0.5], ["F", "4h", 0, 0.279, 0.5], ["F", "4i", 0, 0, 0.2656]], "relaxed_in": "r²SCAN", "before_relaxation": {"source": "a calculated one from the Alexandria database", "space_group": "Immm", "cell": {"a": 3.691, "b": 6.57, "c": 7.795}, "sites": [["Ag", "2a", 0, 0, 0], ["Al", "2c", 0.5, 0.5, 0], ["F", "2d", 0.5, 0, 0.5], ["F", "4h", 0, 0.2783, 0.5], ["F", "4i", 0, 0, 0.2674]]}}, "values": {"formation_energy_eV_per_atom": -2.72, "energy_above_hull_meV_per_atom": 61, "cohesive_energy_eV_per_atom": 4.27, "band_gap_eV": 0.8, "gap_is_direct": false, "least_direct_gap_eV": 0.88, "density_g_per_cm3": 4.24, "volume_Å3_per_atom": 12.87, "magnetic_order": "antiferromagnetic", "kind_of_order_is_decided_in_this_method": true, "net_moment_μB_per_formula_unit": 0.0, "dimensions_of_bonding": 3, "is_polar": false, "nearest_neighbours_Å": {"Al–F": 1.8, "Ag–F": 2.04}, "neighbours": {"Ag": "6 F (2 at 2.04 and 4 at 2.31 Å, the nearest two 180° apart) [AgF₆ octahedron, uneven bonds, angles 76 to 104°]", "Al": "6 F (4 at 1.80 and 2 at 1.82 Å) [AlF₆ octahedron]", "F1": "2 Al at 1.82 Å (180° apart)", "F2": "1 Al at 1.80 Å and 2 Ag at 2.31 Å", "F3": "1 Al at 1.80 Å and 1 Ag at 2.04 Å (Al–F–Ag 180°)"}, "shortest_distances_of_other_pairs_Å": {"Ag–Ag": 3.65, "Al–Al": 3.65, "Ag–Al": 3.7}, "lowest_mixture_of_other_formulas": [{"formula": "AlF3", "space_group": "R-3c", "share_of_atoms": 0.571, "formation_energy_eV_per_atom": -3.87, "structure_is_from": "the Materials Project"}, {"formula": "AgF2", "space_group": "Pbca", "share_of_atoms": 0.429, "formation_energy_eV_per_atom": -1.328, "structure_is_from": "the Materials Project"}], "energy_above_that_mixture_meV_per_atom": 61}, "notes_on_the_results": {"notes": ["Through its 6 F, Ag shares edges with 2 Ag, and corners with 6 Al. Through its 6 F, Al shares corners with 6 Ag and 2 Al (Al–F–Al 180°).", "Without a U, the gap in r²SCAN of a compound with moments on an open d shell can be several times too narrow."]}, "run_times": {"relaxation_and_ground_state": ["The learned potential PET-MAD, first guess at the structure, which DFT may not use (7 atoms): 15 s on 4 vCPUs (AMD EPYC).", "r²SCAN single point, 7 runs: from 7 s (7 atoms, 256 k-points, light settings) to 17 s (7 atoms, 576 k-points, spin-polarised) on 4 vCPUs (AMD EPYC), summing to 81 s.", "r²SCAN single point, 6 runs (spin-polarised): from 6 s (14 atoms, 128 k-points, light settings) to 12 s (14 atoms, 250 k-points) on 16 vCPUs (AMD EPYC), summing to 49 s.", "r²SCAN relaxation (7 atoms, 256 k-points, spin-polarised, 5 steps): 7 s on 16 vCPUs (AMD EPYC).", "r²SCAN single point with band energies, 3 runs (14 atoms, 250 k-points, spin-polarised): from 10 s (bands at 10 k-points) to 22 s (bands at 193 k-points) on 16 vCPUs (AMD EPYC), summing to 43 s.", "Together these used 33 vCPU-minutes."]}}